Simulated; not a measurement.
{"formula": "Mn7GeN2", "space_group": "P4/mmm", "property": "magnetic moments under pressure", "method": {"name": "r²SCAN, from cells of slightly less and more volume with the shape and atoms relaxed, at 0 K", "program": "dft", "known_error": "In our tests of r²SCAN on three strongly magnetic metals, the net moment's fall with pressure was within 12% of the measured one in two of them, but three times too small in YFe₂, and in 29 crystals whose d ln m/d ln V was 1 or more, another meta-GGA found no magnetic order in half, and typically differed by a factor of two in the rest."}, "notes": ["r²SCAN can give V, Cr or Mn moments that are too large, or that the real metal lacks, and may then make it far too soft. In one test, on ten metals in which a third or more of the atoms were of those elements and had at least 1 μB, three bulk moduli were 24 to 43% below the measured ones, and the rest within 18%.", "The remaining notes are on the crystal's structure and ground state.", "r²SCAN can give a metal moments that are too large, or that the real one lacks, and can choose the wrong order.", "r²SCAN's large moments on Mn made several metals' volumes over 5% too large in our tests."], "structure": {"cell": {"a": 3.988, "c": 7.952}, "sites": [["Mn", "1a", 0, 0, 0], ["Mn", "1b", 0, 0, 0.5], ["Mn", "1c", 0.5, 0.5, 0], ["Mn", "4i", 0, 0.5, 0.2456], ["Ge", "1d", 0.5, 0.5, 0.5], ["N", "2g", 0, 0, 0.2467]], "relaxed_in": "r²SCAN", "starting_structure": "a calculated one, made by putting other elements into a structure from the Materials Project or the Crystallography Open Database and relaxing it with the learned potential PET-OMat"}, "values": {"log_moment_slope_with_log_volume": 0.76, "hydrostatic_bulk_modulus_GPa": 106}, "ground_state": {"method": "r²SCAN", "program": "dft", "energy_above_hull_meV_per_atom": 20, "magnetic_order": "ferrimagnetic"}, "notes_on_the_results": {"notes": ["With 2% less and more volume (steps of 0.02 in ln V), and the shape and atoms relaxed, in the same magnetic order, the pressure changes by +2.22 and −2.02 GPa, which is a bulk modulus of 106 GPa. Each 1% of volume changes a by 0.31% and c by 0.37%.", "The integral of the spin density's size, which is 2.67 μB per atom, changes by −1.55% when squeezed and by +1.50% when stretched, so d ln m/d ln V is 0.76. The net moment changes by −0.048 and +0.061 μB per formula unit."]}, "run_times": {"this_property": ["r²SCAN relaxation in a fixed cell, 5 runs (10 atoms, 810 k-points, spin-polarised): from 16 s (3 steps) to 24 s (4 steps) on 16 vCPUs (AMD EPYC), summing to 1.8 min."]}}